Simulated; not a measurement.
{"series": "Core levels after adsorption of InMe3 on the bare (100) faces of cubic nitrides and carbides", "what_changes": "the compound", "about": "These values are gathered from the members' own records, and the series may have further members that aren't given here. A pair of members is compared in the methods that have both. The methods disagree on it if two put it in opposite orders, each by more than any stated margin, and it's otherwise too close to tell if one is within that margin. Signs are counted likewise. A percentage is null where the mean size is within the margin. Agreement between methods doesn't show that they're right.", "quantities": [{"quantity": "In 3d5/2 binding energy from the Fermi level, in eV", "methods_and_checks": ["Plane-wave PAW DFT in VASP 6.6.1, as the difference of total energies with and without a core hole, corrected on a surface for the hole's periodic images. Each functional takes the same structure, which r²SCAN+rVV10 in our DFT code relaxed, mostly from a learned potential's proposal. Each element's binding energies are tied to one measured line, so the functionals' agreement on their size shows little, and it's their changes between members that test them. The runs have a frozen core, and on our test molecules r²SCAN's 2p shifts of Al, Si, P and S were on average 6 to 7% larger than all-electron PySCF's, by up to 0.6 eV, and some metals' were off by as large a share or more. A small shift whose initial- and final-state parts nearly cancel can be off by a larger one. A member with unlike atoms of an element gives the sort that its note names. Unless the quantity names an element, that atom can be of another element from one member to the next, as the one that binds comes first. Outside metals each face has its own zero, its vacuum level, so a change of binding energy between faces includes that of their potentials, and spectra wouldn't show it as it stands. Members can differ in their site and coverage, and their own records have the known errors."], "members": [{"member": "bare TiN(100)", "note": "3d5/2 of In in InMe3, bonded to 3 C, and to N of the surface; its own record has a doubt; its sort is unchecked against measurements. With a hole in every cell the work function is under 2 eV, so the species probably draws too many electrons.", "r²SCAN": 445.03, "RPBE": 444.91, "PBEsol": 444.86}, {"member": "bare cubic TaN(100), distorted", "note": "3d5/2 of In in InMe3, bonded to 3 C, and to N of the surface; its own record has a doubt; its sort is unchecked against measurements. Here the slab is probably too thin or too distorted, so Ta's lines may be off by 0.8 eV, which can be most of a shift, and others are less sure.", "r²SCAN": 445.18, "RPBE": 445.07, "PBEsol": 445.0}], "agreement": {"margin": 0.1, "all methods": {"on_each_member's_sign": {"agree": 2, "disagree": 0}, "on_each_pair's_order": {"agree": 1, "disagree": 0}}, "RPBE against r²SCAN": {"on_each_member's_sign": {"agree": 2, "disagree": 0}, "on_each_pair's_order": {"agree": 1, "disagree": 0}, "mean_difference": -0.115, "mean_absolute_difference_as_percent_of_the_mean_size": 0.0, "mean_absolute_difference_in_changes_between_members_as_percent_of_their_mean_size": 6.7}, "PBEsol against r²SCAN": {"on_each_member's_sign": {"agree": 2, "disagree": 0}, "on_each_pair's_order": {"agree": 1, "disagree": 0}, "mean_difference": -0.175, "mean_absolute_difference_as_percent_of_the_mean_size": 0.0, "mean_absolute_difference_in_changes_between_members_as_percent_of_their_mean_size": 6.7}}}, {"quantity": "shift from free InMe3's In bonded to 3 C, in eV", "methods_and_checks": ["Plane-wave PAW DFT in VASP 6.6.1, as the difference of total energies with and without a core hole, corrected on a surface for the hole's periodic images. Each functional takes the same structure, which r²SCAN+rVV10 in our DFT code relaxed, mostly from a learned potential's proposal. Each element's binding energies are tied to one measured line, so the functionals' agreement on their size shows little, and it's their changes between members that test them. The runs have a frozen core, and on our test molecules r²SCAN's 2p shifts of Al, Si, P and S were on average 6 to 7% larger than all-electron PySCF's, by up to 0.6 eV, and some metals' were off by as large a share or more. A small shift whose initial- and final-state parts nearly cancel can be off by a larger one. A member with unlike atoms of an element gives the sort that its note names. Unless the quantity names an element, that atom can be of another element from one member to the next, as the one that binds comes first. Outside metals each face has its own zero, its vacuum level, so a change of binding energy between faces includes that of their potentials, and spectra wouldn't show it as it stands. Members can differ in their site and coverage, and their own records have the known errors."], "members": [{"member": "bare TiN(100)", "note": "3d5/2 of In in InMe3, bonded to 3 C, and to N of the surface; counted from free InMe3's In bonded to 3 C; its own record has a doubt; its sort is unchecked against measurements. With a hole in every cell the work function is under 2 eV, so the species probably draws too many electrons.", "r²SCAN": -2.76, "RPBE": -2.86, "PBEsol": -2.74}, {"member": "bare cubic TaN(100), distorted", "note": "3d5/2 of In in InMe3, bonded to 3 C, and to N of the surface; counted from free InMe3's In bonded to 3 C; its own record has a doubt; its sort is unchecked against measurements. Here the slab is probably too thin or too distorted, so Ta's lines may be off by 0.8 eV, which can be most of a shift, and others are less sure.", "r²SCAN": -2.03, "RPBE": -2.15, "PBEsol": -2.02}], "agreement": {"margin": 0.1, "all methods": {"on_each_member's_sign": {"agree": 2, "disagree": 0}, "on_each_pair's_order": {"agree": 1, "disagree": 0}}, "RPBE against r²SCAN": {"on_each_member's_sign": {"agree": 2, "disagree": 0}, "on_each_pair's_order": {"agree": 1, "disagree": 0}, "mean_difference": -0.11, "mean_absolute_difference_as_percent_of_the_mean_size": 4.6, "mean_absolute_difference_in_changes_between_members_as_percent_of_their_mean_size": 2.7}, "PBEsol against r²SCAN": {"on_each_member's_sign": {"agree": 2, "disagree": 0}, "on_each_pair's_order": {"agree": 1, "disagree": 0}, "mean_difference": 0.015, "mean_absolute_difference_as_percent_of_the_mean_size": 0.6, "mean_absolute_difference_in_changes_between_members_as_percent_of_their_mean_size": 1.4}}}, {"quantity": "C 1s binding energy from the Fermi level, in eV", "methods_and_checks": ["Plane-wave PAW DFT in VASP 6.6.1, as the difference of total energies with and without a core hole, corrected on a surface for the hole's periodic images. Each functional takes the same structure, which r²SCAN+rVV10 in our DFT code relaxed, mostly from a learned potential's proposal. Each element's binding energies are tied to one measured line, so the functionals' agreement on their size shows little, and it's their changes between members that test them. The runs have a frozen core, and on our test molecules r²SCAN's 2p shifts of Al, Si, P and S were on average 6 to 7% larger than all-electron PySCF's, by up to 0.6 eV, and some metals' were off by as large a share or more. A small shift whose initial- and final-state parts nearly cancel can be off by a larger one. A member with unlike atoms of an element gives the sort that its note names. Unless the quantity names an element, that atom can be of another element from one member to the next, as the one that binds comes first. Outside metals each face has its own zero, its vacuum level, so a change of binding energy between faces includes that of their potentials, and spectra wouldn't show it as it stands. Members can differ in their site and coverage, and their own records have the known errors."], "members": [{"member": "bare TiN(100)", "note": "1s of C in InMe3, bonded to 3 H and In; its own record has a doubt; its sort is unchecked against measurements. With a hole in every cell the work function is under 2 eV, so the species probably draws too many electrons.", "r²SCAN": 284.57, "RPBE": 284.5, "PBEsol": 284.5}, {"member": "bare cubic TaN(100), distorted", "note": "1s of C in InMe3, bonded to 3 H and In, and to Ta of the surface; its own record has a doubt; its sort is unchecked against measurements. Here the slab is probably too thin or too distorted, so Ta's lines may be off by 0.8 eV, which can be most of a shift, and others are less sure.", "r²SCAN": 284.65, "RPBE": 284.61, "PBEsol": 284.6}], "agreement": {"margin": 0.1, "all methods": {"on_each_member's_sign": {"agree": 2, "disagree": 0}, "on_each_pair's_order": {"agree": 0, "disagree": 0, "too_close_to_tell": 1}}, "RPBE against r²SCAN": {"on_each_member's_sign": {"agree": 2, "disagree": 0}, "on_each_pair's_order": {"agree": 0, "disagree": 0, "too_close_to_tell": 1}, "mean_difference": -0.055, "mean_absolute_difference_as_percent_of_the_mean_size": 0.0, "mean_absolute_difference_in_changes_between_members_as_percent_of_their_mean_size": null}, "PBEsol against r²SCAN": {"on_each_member's_sign": {"agree": 2, "disagree": 0}, "on_each_pair's_order": {"agree": 0, "disagree": 0, "too_close_to_tell": 1}, "mean_difference": -0.06, "mean_absolute_difference_as_percent_of_the_mean_size": 0.0, "mean_absolute_difference_in_changes_between_members_as_percent_of_their_mean_size": null}}}, {"quantity": "shift from free InMe3's C bonded to 3 H and In, in eV", "methods_and_checks": ["Plane-wave PAW DFT in VASP 6.6.1, as the difference of total energies with and without a core hole, corrected on a surface for the hole's periodic images. Each functional takes the same structure, which r²SCAN+rVV10 in our DFT code relaxed, mostly from a learned potential's proposal. Each element's binding energies are tied to one measured line, so the functionals' agreement on their size shows little, and it's their changes between members that test them. The runs have a frozen core, and on our test molecules r²SCAN's 2p shifts of Al, Si, P and S were on average 6 to 7% larger than all-electron PySCF's, by up to 0.6 eV, and some metals' were off by as large a share or more. A small shift whose initial- and final-state parts nearly cancel can be off by a larger one. A member with unlike atoms of an element gives the sort that its note names. Unless the quantity names an element, that atom can be of another element from one member to the next, as the one that binds comes first. Outside metals each face has its own zero, its vacuum level, so a change of binding energy between faces includes that of their potentials, and spectra wouldn't show it as it stands. Members can differ in their site and coverage, and their own records have the known errors."], "members": [{"member": "bare TiN(100)", "note": "1s of C in InMe3, bonded to 3 H and In; counted from free InMe3's C bonded to 3 H and In; its own record has a doubt; its sort is unchecked against measurements. With a hole in every cell the work function is under 2 eV, so the species probably draws too many electrons.", "r²SCAN": -2.07, "RPBE": -2.2, "PBEsol": -2.07}, {"member": "bare cubic TaN(100), distorted", "note": "1s of C in InMe3, bonded to 3 H and In, and to Ta of the surface; counted from free InMe3's C bonded to 3 H and In; its own record has a doubt; its sort is unchecked against measurements. Here the slab is probably too thin or too distorted, so Ta's lines may be off by 0.8 eV, which can be most of a shift, and others are less sure.", "r²SCAN": -1.42, "RPBE": -1.54, "PBEsol": -1.38}], "agreement": {"margin": 0.1, "all methods": {"on_each_member's_sign": {"agree": 2, "disagree": 0}, "on_each_pair's_order": {"agree": 1, "disagree": 0}}, "RPBE against r²SCAN": {"on_each_member's_sign": {"agree": 2, "disagree": 0}, "on_each_pair's_order": {"agree": 1, "disagree": 0}, "mean_difference": -0.125, "mean_absolute_difference_as_percent_of_the_mean_size": 7.2, "mean_absolute_difference_in_changes_between_members_as_percent_of_their_mean_size": 1.5}, "PBEsol against r²SCAN": {"on_each_member's_sign": {"agree": 2, "disagree": 0}, "on_each_pair's_order": {"agree": 1, "disagree": 0}, "mean_difference": 0.02, "mean_absolute_difference_as_percent_of_the_mean_size": 1.1, "mean_absolute_difference_in_changes_between_members_as_percent_of_their_mean_size": 6.2}}}, {"quantity": "shift from the substrate's own line, of a surface atom that the species has changed, in eV", "methods_and_checks": ["Plane-wave PAW DFT in VASP 6.6.1, as the difference of total energies with and without a core hole, corrected on a surface for the hole's periodic images. Each functional takes the same structure, which r²SCAN+rVV10 in our DFT code relaxed, mostly from a learned potential's proposal. Each element's binding energies are tied to one measured line, so the functionals' agreement on their size shows little, and it's their changes between members that test them. The runs have a frozen core, and on our test molecules r²SCAN's 2p shifts of Al, Si, P and S were on average 6 to 7% larger than all-electron PySCF's, by up to 0.6 eV, and some metals' were off by as large a share or more. A small shift whose initial- and final-state parts nearly cancel can be off by a larger one. A member with unlike atoms of an element gives the sort that its note names. Unless the quantity names an element, that atom can be of another element from one member to the next, as the one that binds comes first. Outside metals each face has its own zero, its vacuum level, so a change of binding energy between faces includes that of their potentials, and spectra wouldn't show it as it stands. Members can differ in their site and coverage, and their own records have the known errors."], "members": [{"member": "bare TiN(100)", "note": "1s of surface N bonded to 5 Ti, and to In of the species; its sort is unchecked against measurements", "r²SCAN": -0.12, "RPBE": -0.12, "PBEsol": -0.12}, {"member": "bare cubic TaN(100), distorted", "note": "4f7/2 of surface Ta bonded to 5 N and H, and to C of the species; its own record has a doubt; its sort is unchecked against measurements. Here the slab is probably too thin or too distorted, so Ta's lines may be off by 0.8 eV, which can be most of a shift, and others are less sure.", "r²SCAN": -0.05, "RPBE": -0.08, "PBEsol": -0.08}], "agreement": {"margin": 0.1, "all methods": {"on_each_member's_sign": {"agree": 1, "disagree": 0, "too_close_to_tell": 1}, "on_each_pair's_order": {"agree": 0, "disagree": 0, "too_close_to_tell": 1}}, "RPBE against r²SCAN": {"on_each_member's_sign": {"agree": 1, "disagree": 0, "too_close_to_tell": 1}, "on_each_pair's_order": {"agree": 0, "disagree": 0, "too_close_to_tell": 1}, "mean_difference": -0.015, "mean_absolute_difference_as_percent_of_the_mean_size": null, "mean_absolute_difference_in_changes_between_members_as_percent_of_their_mean_size": null}, "PBEsol against r²SCAN": {"on_each_member's_sign": {"agree": 1, "disagree": 0, "too_close_to_tell": 1}, "on_each_pair's_order": {"agree": 0, "disagree": 0, "too_close_to_tell": 1}, "mean_difference": -0.015, "mean_absolute_difference_as_percent_of_the_mean_size": null, "mean_absolute_difference_in_changes_between_members_as_percent_of_their_mean_size": null}}}]}